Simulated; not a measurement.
{"formula": "C7H12N2O2", "space_group": "P-1", "property": "refractive index and optical absorption", "method": {"name": "r²SCAN+rVV10 by independent particles, moved to HSE06's gap, without excitons, local fields, phonons or spin–orbit coupling", "program": "dft", "known_error": "In our tests on three crystals of molecules or rare-gas atoms the refractive index was 6 to 9% too high, partly because their relaxed cells are denser than the measured ones."}, "notes": ["Local fields, which are strong in a molecule or a molecular ion, would lower the index most along its bonds, and can halve the birefringence, though they hardly changed a carbonate's.", "The onsets rest on HSE06's gap, which is too narrow in such crystals, and leave out excitons, which lower a real edge and so take back much of that error, or reverse it. In our two tests, that gap lay 0.3 and 0.4 eV above the measured edge of absorption.", "Coordinates of k are in the reciprocal axes of the conventional cell.", "The remaining notes are on the crystal's structure and ground state.", "In a crystal of molecules, the gap in r²SCAN+rVV10 was typically 35 to 45% narrower than by G₀W₀ in our tests."], "values": {"refractive_index_at_long_wavelengths": 1.63, "electronic_permittivity": 2.65, "refractive_index_at_589_nm": 1.65, "refractive_index_at_589_nm_by_polarisation": {"at 41° from a": 1.55, "at 25° from b": 1.64, "at 26° from c": 1.74}, "birefringence_at_long_wavelengths": 0.178, "birefringence_at_589_nm": 0.191, "abbe_number": 54, "onset_of_direct_absorption_at_1_per_μm_eV": 6.27, "onset_above_band_gap_eV": 0.13, "onset_of_direct_absorption_at_10_per_μm_eV": 6.47, "direct_absorption_at_589_nm_per_μm": 0, "efficiency_of_an_ideal_solar_cell_0.5_μm_thick_by_direct_absorption_percent": 0.0}, "structure": {"cell": {"a": 5.561, "b": 7.799, "c": 9.652, "alpha": 110.28, "beta": 90.86, "gamma": 110.21}, "sites": [["C", "2i", 0.003, 0.0604, 0.2585], ["C", "2i", 0.1399, 0.2964, 0.8677], ["C", "2i", 0.2336, 0.1322, 0.7802], ["C", "2i", 0.2335, 0.4907, 0.7002], ["C", "2i", 0.4497, 0.1352, 0.8825], ["C", "2i", 0.4904, 0.2778, 0.6045], ["C", "2i", 0.4974, 0.5169, 0.3108], ["H", "2i", 0.0501, 0.8169, 0.6746], ["H", "2i", 0.0413, 0.5245, 0.8888], ["H", "2i", 0.0621, 0.0815, 0.1567], ["H", "2i", 0.1067, 0.4054, 0.5923], ["H", "2i", 0.1643, 0.0595, 0.3239], ["H", "2i", 0.2498, 0.6428, 0.7298], ["H", "2i", 0.3345, -0.0042, 0.5769], ["H", "2i", 0.3827, 0.1225, 0.9852], ["H", "2i", 0.394, 0.4261, 0.3711], ["H", "2i", 0.3857, 0.4565, 0.1987], ["H", "2i", 0.3804, 0.729, 0.0899], ["H", "2i", 0.5075, 0.0117, 0.8244], ["O", "2i", 0.0731, 0.2942, 0.9899], ["O", "2i", 0.3863, 0.7568, 0.5013], ["N", "2i", 0.1143, 0.429, 0.817], ["N", "2i", 0.3244, 0.13, 0.6375]], "relaxed_in": "r²SCAN+rVV10", "starting_structure": "a measured one from the Crystallography Open Database"}, "ground_state": {"method": "r²SCAN+rVV10", "program": "dft", "energy_above_hull_meV_per_atom": 120, "magnetic_order": "none"}, "notes_on_the_results": {"notes": ["Every transition is moved up by 1.23 eV, which makes the least direct gap 6.27 eV, as in HSE06. The band gap in HSE06 is 6.14 eV, and without phonons nothing is absorbed between the two.", "The transition across r²SCAN+rVV10's least direct gap, at a point near k = (0.54, −0.23, 0.24), is weak: its Kane energy 2|p|²/m is 0.19 eV, as a mean over polarisations. The first transition at that point whose mean Kane energy is 1 eV or more lies 0.66 eV higher.", "Some polarisation reaches 1 per μm at 6.27 eV, and at 6.39 eV all of them do, a spread of 0.13 eV. The first polarisation lies at 41° from b and the last at 22° from a, 89° apart.", "Up to 13 eV, the mean ε₂, smoothed by 0.1 eV, has peaks of 3.1 at 7.0 eV and 1.7 at 9.6 eV."]}, "run_times": {"this_property": ["HSE06 single point with band energies (46 atoms, 18 k-points, bands at 8 k-points): 18 s on 16 vCPUs (Intel Xeon).", "r²SCAN+rVV10 single point with independent-particle optics (46 atoms, 60 k-points, 160 bands, k·p interpolation between the k-points): 16 s on 16 vCPUs (AMD EPYC).", "r²SCAN+rVV10 single point with independent-particle optics (46 atoms, 60 k-points, 1 k-point for the optics, 70 empty bands): 18 s on 16 vCPUs (AMD EPYC).", "Together these used 14 vCPU-minutes."]}}